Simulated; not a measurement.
{"formula": "Sn3N4", "space_group": "Fd-3m", "property": "the elastic constants, and the bulk, shear and Young's moduli", "method": {"name": "small strains, starting from the crystal as relaxed in revPBE+D3", "program": "our DFT code", "run_in": "revPBE+D3", "as_run": ["Our DFT code strained the relaxed crystal, in revPBE+D3."], "in_general": "The cell is strained slightly along each independent direction, its atoms are relaxed, and the elastic constants are read from the stresses, in the ground state's own method and magnetic order. The moduli are Hill's means for a dense polycrystal at 0 K. They say how a perfect crystal gives at first, and nothing of when it yields or breaks. Our DFT code, VASP or ABINIT gives the forces and stresses, and our own scripts fit the constants to them. Outside our DFT code they also relax the atoms, and they correct VASP's stress for its cutoff."}, "notes": ["Our DFT code strained the relaxed crystal, in revPBE+D3."], "values": {"bulk_modulus_in_GPa": 171, "shear_modulus_in_GPa": 96, "Young's_modulus_in_GPa": 242}, "structure": {"origin_choice": 2, "cell": {"a": 9.056}, "sites": [["Sn", "8a", 0.125, 0.125, 0.125], ["Sn", "16d", 0.5, 0.5, 0.5], ["N", "32e", 0.2588, 0.2588, 0.2588]], "relaxed_in": "revPBE+D3", "starting_structure": "a calculated one from the Materials Project"}, "notes_on_the_results": {"notes": ["Elastic constants in GPa (atoms relaxed under strains of about 1%): C₁₁ = 254, C₁₂ = 130, C₄₄ = 128.", "A polycrystal, by Hill's mean: bulk modulus 171 GPa, shear modulus 95.8 GPa, Young's modulus 242 GPa, Poisson's ratio 0.26."]}, "run_times": {"this_calculation": ["Our DFT code, revPBE+D3 relaxation in a fixed cell for the elastic constants, 2 runs (14 atoms, 11×11×11 k-mesh): 28 s (4 steps) and 29 s (5 steps) on 16 vCPUs (AMD EPYC)."]}}